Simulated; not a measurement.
{"formula": "ZnAlAsS", "space_group": "R3m", "property": "surface energy and band edges", "of": {"face": "(1 0 -1 1)", "terminations": ["Zn, with As at 0.42 Å beneath it as cut", "S, with Al at 0.41 Å beneath it as cut"]}, "method": {"name": "r²SCAN on a slab, with HSE06 for the band edges that are marked so", "program": "dft", "known_error": "We haven't tested such a face's values against measurement."}, "notes": ["The cut breaks 7.9 Zn–S (2.41 Å) and 3.9 Al–As (2.41 Å) bonds per nm², for the two new faces together.", "The slab's two sides differ, so its energy and stress are their means, and any pair of numbers is in the order of the terminations.", "The slab is bare and stoichiometric. A learned potential (PET-OMat) chose its cut and starting positions, from which r²SCAN relaxed it, with its middle held. A reconstruction may have been missed.", "The remaining notes are on the crystal's structure and ground state.", "The gap in r²SCAN is typically 20 to 30% too narrow, by our tests."], "caution": "Some of these results are doubtful; see the notes after them.", "structure": {"cell": {"a": 3.932, "c": 19.068}, "sites": [["Zn", "3a", 0, 0, 0], ["Al", "3a", 0, 0, 0.4972], ["As", "3a", 0, 0, 0.8733], ["S", "3a", 0, 0, 0.3762]], "relaxed_in": "r²SCAN", "starting_structure": "a calculated one from the Alexandria database", "slab": {"atoms": 28, "thickness_A": 23.5, "surface_cell": {"a": 3.93, "b": 6.75, "gamma": 106.9}}}, "values": {"mean_surface_energy_J_per_m2": 0.92, "ionisation_energy_eV": null, "electron_affinity_eV": null, "mean_tensile_surface_stress_averaged_over_directions_N_per_m": -0.2, "outer_atoms_move_out_from_slab_middle_A": [{"Zn": -1.05}, {"S": 0.0}]}, "ground_state": {"method": "r²SCAN", "program": "dft", "energy_above_hull_meV_per_atom": 3, "magnetic_order": "none"}, "notes_on_the_results": {"notes": ["Once relaxed, the slab seems to have an electric field inside, which tilts its levels from one face to the other. So its levels are unreliable, and aren't given as values.", "Relaxing moves Zn atoms by up to 1.2 Å, so the values are of a face that has rearranged, and may no longer end as it was cut.", "The slab has a gap of at most 0.2 eV, because its faces have states of their own or charge passes between them. Moments or a larger reconstruction could widen the gap and lower the energy."]}, "run_times": {"this_property": ["The learned potential PET-OMat, first guess at the structure, which DFT may not use (4 atoms): 11 s on 4 vCPUs (Intel Xeon).", "The learned potential PET-OMat, screening and relaxations of candidate slabs, 4 runs (at most 128 atoms): from 23 s (1 face) to 2.1 min (12 faces) on 16 vCPUs, summing to 4.1 min.", "r²SCAN relaxation in a fixed cell (28 atoms, 9 k-points, cell with vacuum, 4 steps): 26 s on 16 vCPUs (Intel Xeon).", "r²SCAN single point, 3 runs: from 6 s (4 atoms, 156 k-points) to 26 s (28 atoms, 9 k-points, cell with vacuum) on 4 vCPUs, summing to 40 s.", "r²SCAN relaxation in a fixed cell, 3 runs (cell with vacuum): from 12 s (20 atoms, 15 k-points, 5 steps) to 68 s (28 atoms, 36 k-points, 6 steps) on 16 vCPUs (Intel Xeon), summing to 1.8 min.", "r²SCAN single point, 9 runs (cell with vacuum): from 21 s (40 atoms, 9 k-points) to 3.2 min (32 atoms, 98 k-points) on 16 vCPUs (Intel Xeon), summing to 12 min.", "r²SCAN single point, 8 runs: from 12 s (4 atoms, 144 k-points) to 3.9 min (4 atoms, 3,920 k-points) on 4 vCPUs (Intel Xeon), summing to 10 min.", "r²SCAN single point with band energies, 2 runs (cell with vacuum): 67 s (40 atoms, 9 k-points, bands at 20 k-points) and 77 s (28 atoms, 64 k-points, bands at 32 k-points) on 16 vCPUs (Intel Xeon).", "r²SCAN single point with band energies (4 atoms, 108 k-points, bands at 1 k-point): 7 s on 4 vCPUs (Intel Xeon).", "HSE06 single point, 3 runs: from 10 s (4 atoms, 108 k-points) to 75 s (20 atoms, 15 k-points, cell with vacuum) on 16 vCPUs (Intel Xeon), summing to 2.3 min.", "Together these used 6.9 vCPU-hours.", "These runs were for 5 cuts of its faces together."]}}